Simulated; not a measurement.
{"formula": "ScPaTe4", "space_group": "P2/m", "property": "electric field gradients and quadrupole couplings", "method": {"name": "r²SCAN+rVV10", "program": "dft", "known_error": "In our tests on 74 crystals, 83 quadrupole couplings of various elements lay typically 10% from the measured ones, and within 25% four times in five, though small ones can be far off."}, "notes": ["The gradients are for atoms at rest. Vzz is the tensor's principal value of largest size. A coupling is the size of eQVzz/h, for the isotope's tabulated quadrupole moment Q (Stone, IAEA, INDC(NDS)-0833, 2021). A site's number counts its element's sites in the structure's order. The gradients are calculated with harder PAW data than usual, which can change the gradients at elements other than Pa by about a tenth.", "Spin–orbit coupling is left out, which can move the gradients at and beside Pa and Te. In our tests it moved some heavy elements' by next to nothing, and Bi's in Bi₂Se₃ by over half.", "The remaining notes are on the crystal's structure and ground state.", "Few compounds of Pa have been made, so a missing competing phase is likelier than usual.", "Without spin–orbit coupling, a narrow gap in r²SCAN+rVV10 of a compound of Sb, Te, Hg or Tl can be too wide as well as too narrow.", "With spin–orbit coupling a gap in r²SCAN+rVV10 is usually too narrow, so it needn't be nearer the real one than the gap without."], "values": {"sites": {"Sc": {"Vzz_1e21_V_per_m2": -0.21, "asymmetry": 0.56, "isotope": "45Sc", "quadrupole_coupling_size_MHz": 1.11, "highest_NQR_line_MHz": 0.231}, "Pa": {"Vzz_1e21_V_per_m2": -7.6, "asymmetry": 0.73, "Vzz_axis": "towards a neighbouring Te"}, "Te1": {"Vzz_1e21_V_per_m2": -4.68, "asymmetry": 0.7}, "Te2": {"Vzz_1e21_V_per_m2": -6.31, "asymmetry": 0.17}}}, "structure": {"cell": {"a": 6.737, "b": 4.246, "c": 7.183, "beta": 90.28}, "sites": [["Sc", "1a", 0, 0, 0], ["Pa", "1f", 0, 0.5, 0.5], ["Te", "2m", 0.2608, 0, 0.673], ["Te", "2n", 0.2501, 0.5, 0.1618]], "relaxed_in": "r²SCAN+rVV10", "starting_structure": "a calculated one from the Alexandria database"}, "ground_state": {"method": "r²SCAN+rVV10", "program": "dft", "energy_above_hull_meV_per_atom": 26, "magnetic_order": "none"}, "run_times": {"this_property": ["r²SCAN+rVV10 single point with electric field gradients (6 atoms, 180 k-points, 800 eV cutoff): 99 s on 4 vCPUs (Intel Xeon)."]}}